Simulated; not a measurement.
{"formula": "H3SI", "space_group": "R3m", "property": "refractive index and optical absorption", "method": {"name": "r²SCAN+rVV10 by independent particles, moved to HSE06's gap, without excitons, local fields, phonons or spin–orbit coupling", "program": "dft", "known_error": "In our tests on three crystals of molecules or rare-gas atoms the refractive index was 6 to 9% too high, partly because their relaxed cells are denser than the measured ones."}, "notes": ["If p, d or f levels of I form a band edge, spin–orbit coupling mixes them, which can shrink the spread between polarisations.", "The onsets rest on HSE06's gap, which is too narrow in such crystals, and leave out excitons, which lower a real edge and so take back much of that error, or reverse it. In our two tests, that gap lay 0.3 and 0.4 eV above the measured edge of absorption.", "Coordinates of k are in the reciprocal axes of the conventional cell.", "The remaining notes are on the crystal's structure and ground state.", "In a crystal of molecules, the gap in r²SCAN+rVV10 was typically 35 to 45% narrower than by G₀W₀ in our tests.", "With spin–orbit coupling a gap in r²SCAN+rVV10 is usually too narrow, so it needn't be nearer the real one than the gap without."], "caution": "Some of these results are doubtful; see the notes after them.", "values": {"refractive_index_at_long_wavelengths": 2.09, "electronic_permittivity": 4.37, "refractive_index_at_589_nm": 2.17, "refractive_index_at_589_nm_by_polarisation": {"across c": 2.26, "along c": 1.99}, "birefringence_at_long_wavelengths": 0.23, "birefringence_at_589_nm": 0.268, "abbe_number": 18, "onset_of_direct_absorption_at_1_per_μm_eV": 4.8, "onset_above_band_gap_eV": 0.05, "onset_of_direct_absorption_at_10_per_μm_eV": 4.93, "direct_absorption_at_589_nm_per_μm": 0, "efficiency_of_an_ideal_solar_cell_0.5_μm_thick_by_direct_absorption_percent": 0.0}, "structure": {"cell": {"a": 5.877, "c": 8.8}, "sites": [["H", "9b", 0.117, 0.883, 0], ["S", "3a", 0, 0, 0.9172], ["I", "3a", 0, 0, 0.4513]], "relaxed_in": "r²SCAN+rVV10", "starting_structure": "a calculated one, made by putting other elements into a structure from the Materials Project or the Crystallography Open Database and relaxing it with the learned potential PET-OMat"}, "ground_state": {"method": "r²SCAN+rVV10", "program": "dft", "energy_above_hull_meV_per_atom": 0, "magnetic_order": "none"}, "notes_on_the_results": {"notes": ["Every transition is moved up by 0.67 eV, which makes the least direct gap 4.79 eV, as in HSE06. The band gap in HSE06 is 4.75 eV, and without phonons nothing is absorbed between the two.", "The transition across r²SCAN+rVV10's least direct gap, at the zone-boundary point k = (0, 0.5, 1), is allowed: its Kane energy 2|p|²/m is 2.44 eV, as a mean over polarisations (3.7 across c and 0.00 along c). Another strong transition lies only 0.12 eV higher, and isn't counted.", "Some polarisation reaches 1 per μm at 4.79 eV, and at 4.94 eV all of them do, a spread of 0.15 eV. By axis, it is first reached at 4.79 eV across c and 4.94 eV along c.", "Up to 12 eV, the mean ε₂, smoothed by 0.1 eV, has peaks of 14 at 5.5 eV and 2.4 at 9.4 eV.", "Spin–orbit coupling, which is left out, narrows the least direct gap by 0.17 eV, and may move the onsets by as much.", "The remaining notes are on the crystal's structure and ground state.", "The crystal's relaxation moved far from the starting structure."]}, "run_times": {"this_property": ["HSE06 single point with band energies (5 atoms, 80 k-points, bands at 2 k-points): 10 s on 16 vCPUs (Intel Xeon).", "r²SCAN+rVV10 single point with independent-particle optics (5 atoms, 200 k-points, 32 bands, k·p interpolation between the k-points): 18 s on 4 vCPUs (Intel Xeon).", "r²SCAN+rVV10 single point with independent-particle optics (5 atoms, 200 k-points, 1 k-point for the optics, 11 empty bands): 13 s on 4 vCPUs (Intel Xeon).", "Together these used 4.7 vCPU-minutes."]}}